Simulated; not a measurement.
{"formula": "Cs2CeNp3O12", "space_group": "R-3m", "property": "effective masses", "method": {"name": "r²SCAN without spin–orbit coupling or phonons, as the bare bands' conductivity masses, averaged over each edge's carriers at 300 K", "program": "The DFT code and BoltzTraP2 26.3.1"}, "notes": ["A carrier's mass is the harmonic mean over directions.", "The distance to the next band is the least at one k-point, among the states within 0.1 eV of the edge.", "The masses are averaged over magnetic domains.", "A density-of-states mass is that of one band with both spins which would hold as many carriers.", "The moments are held in their order, which a real crystal may have lost at 300 K. Another order, even of nearly the same energy, can halve or double a heavy mass.", "Values are capped at 50 mₑ. A heavier mass is only rough, and the interpolation's noise can make it far too light.", "In reality an actinide's 5f bands are much changed by spin–orbit coupling and by correlation, which are left out, so the figures for any edge that is made of them are only a rough guide.", "Coordinates of k are in the reciprocal axes of the conventional cell.", "The remaining notes are on the crystal's structure and ground state.", "A partly filled 5f shell has several states in r²SCAN, and a calculation can end in one that is up to 0.1 eV per atom above the lowest, with another gap and another ranking of the magnetic orders.", "The ground state's moments on neptunium are the spins alone, without the orbital moments that spin–orbit coupling brings. The real moments on neptunium, and their order, may be quite different, or they may vanish.", "r²SCAN puts the filled 5f levels of neptunium too high and the empty ones too low, so the real gap may be much wider than r²SCAN's, as it was by 1.5 to 2 eV in our tests of three dioxides.", "With spin–orbit coupling a gap in r²SCAN is usually too narrow, so it needn't be nearer the real one than the gap without.", "r²SCAN can choose the wrong magnetic order, or give one to a crystal that really has none."], "caution": "Some of these results are doubtful; see the notes after them.", "values": {"electron_mass_mₑ": "over 50", "electron_masses_by_direction_mₑ": {"in the ab plane": "over 50", "along c": "over 50"}, "electron_density_of_states_mass_mₑ": 29, "effective_density_of_conduction_states_at_300_K_per_cm3": 3.9e+21, "conduction_bottom_at": "Γ", "distance_to_the_next_conduction_band_of_its_spin_eV": 0.13, "distance_to_the_conduction_bottom_of_the_other_spin_eV": 0.01, "hole_mass_mₑ": "over 50", "hole_masses_by_direction_mₑ": {"in the ab plane": "over 50", "along c": "over 50"}, "hole_density_of_states_mass_mₑ": 22, "effective_density_of_valence_states_at_300_K_per_cm3": 2.6e+21, "valence_top_at": "zone-boundary point k = (0, 0.5, 1)", "distance_to_the_next_valence_band_of_its_spin_eV": 0.0, "distance_to_the_valence_top_of_the_other_spin_eV": 0.04}, "structure": {"cell": {"a": 7.922, "c": 19.052}, "sites": [["Cs", "6c", 0, 0, 0.3797], ["Ce", "3a", 0, 0, 0], ["Np", "9d", 0.5, 0, 0.5], ["O", "18h", 0.1269, 0.8731, 0.1842], ["O", "18h", 0.1362, 0.8638, 0.935]], "relaxed_in": "r²SCAN", "starting_structure": "a calculated one from the Alexandria database"}, "ground_state": {"method": "r²SCAN", "program": "dft", "energy_above_hull_meV_per_atom": 3, "magnetic_order": "ferrimagnetic", "kind_of_order_is_decided_in_this_method": false}, "notes_on_the_results": {"notes": ["Electrons, whose edge lies at Γ: 3800 mₑ in the ab plane and 1300 along c, with a harmonic mean of 2300. Their density-of-states mass, that of one band with both spins which would hold as many carriers as all their valleys do, is 29.1 mₑ. At the edge's own wavevector, the next band of its spin lies 0.15 eV higher. Among the states within 0.1 eV of the edge, that vertical distance falls to about 0.13 eV. The other spin's edge lies about 0.01 eV higher.", "Holes, whose edge lies at the zone-boundary point k = (0, 0.5, 1): 62 mₑ in the ab plane and 7700 along c, with a harmonic mean of 93. Their density-of-states mass, that of one band with both spins which would hold as many carriers as all their valleys do, is 22.1 mₑ. At the edge's own wavevector, the next band of its spin lies 0.07 eV lower. Among the states within 0.1 eV of the edge, that vertical distance falls to zero. The other spin's edge lies about 0.04 eV lower.", "HSE06 puts the valence top near k = (0.33, 0.33, 0), so the holes' masses may differ from these.", "The gap of these bands, 1.45 eV, is well under HSE06's, 3.35, so their edges may be other states than the real ones, or have other shapes.", "The conduction band may be cerium's 4f, which r²SCAN misplaces.", "The interpolation failed our checks on a uniform k-mesh of 196 points, so these masses are from one of 432, with any finer points near the band edges.", "The remaining notes are on the crystal's structure and ground state.", "The magnetic order is undecided, since the lowest states are too close to rank with confidence."], "on_the_method": {"known_error": "We have no test on magnets or on bands as narrow as its electrons' and holes', whose masses depend strongly on the functional, and whose real carriers often hop as small polarons."}}, "run_times": {"this_property": ["r²SCAN single point with band energies, 10 runs (18 atoms, 128 k-points, spin-polarised): from 38 s (bands at 1 k-point) to 5.1 min (bands at 260 k-points) on 16 vCPUs (Intel Xeon), summing to 24 min.", "BoltzTraP2, band interpolation and Boltzmann transport, 2 runs (18 atoms, 19 bands): 7 s (60 irreducible k-points) and 7 s (602 irreducible k-points) on 4 vCPUs (AMD EPYC).", "Together these used 6.4 vCPU-hours."]}}